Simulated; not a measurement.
{"formula": "NiAl2Cl8", "space_group": "C2/c", "property": "lattice thermal conductivity", "of": {"temperature_K": 600}, "method": {"name": "the phonons' Boltzmann equation with three-phonon, four-phonon and isotope scattering but none by spins, and wave-like tunnelling between branches, on forces from r²SCAN+U+rVV10", "program": "The DFT code, phono3py 4.13 and FourPhonon 1.3, with our own scripts for the force constants", "known_error": "Our test against measurement left out runs that failed such a check."}, "notes": ["The crystal is taken as perfectly ordered, and any mixing of its elements on one kind of site, as in a solid solution, would usually lower the conductivity, and greatly if their masses differ widely.", "The forces are those of the antiferromagnetic state that was calculated, at 0 K. Heat that the spins carry is left out, and so is their scattering of phonons. That scattering would lower the lattice's part, above all where the spins are disordered. In our test at 300 K, MnF₂, MnO and MnTe, and NiO and Fe₂O₃ with a U, came out at 0.7 to 1.4 times their measured conductivities, but Cr₂O₃ at 3.4 times.", "An element's sites are numbered in the order in which the structure lists them.", "Wavevectors q are in the reciprocal axes of the conventional cell.", "The remaining notes are on the crystal's structure and ground state.", "In our tests on five chlorides and bromides, the gap in r²SCAN with a U was up to 1.5 eV too narrow.", "r²SCAN+U+rVV10 can choose the wrong magnetic order, or give one to a crystal that really has none."], "caution": "Some of these results are doubtful; see the notes after them.", "values": {"conductivity_W_per_m_K": null}, "structure": {"cell": {"a": 16.759, "b": 7.471, "c": 11.476, "beta": 131.48}, "sites": [["Ni", "4e", 0, -0.0048, 0.25], ["Al", "8f", 0.0874, 0.251, 0.5342], ["Cl", "8f", 0.0721, 0.2248, 0.1924], ["Cl", "8f", 0.0861, 0.2424, 0.7218], ["Cl", "8f", 0.1561, 0.0112, 0.5229], ["Cl", "8f", 0.1628, 0.4877, 0.5546]], "relaxed_in": "r²SCAN+U+rVV10 (U = 2.4 eV on Ni)", "starting_structure": "a calculated one from the Materials Project"}, "ground_state": {"method": "r²SCAN+U+rVV10", "program": "dft", "energy_above_hull_meV_per_atom": 33, "magnetic_order": "antiferromagnetic", "kind_of_order_is_decided_in_this_method": false}, "notes_on_the_results": {"notes": ["The conductivity isn't settled, since much of the heat would pass by tunnelling between modes, which this method overestimates in a crystal of weakly bound layers, chains or molecules.", "The solution itself came to 0.54 W/(m K), as a mean over directions. That and the figures below may be far off, and count as no values. The force constants were fitted to the forces in 70 randomly displaced supercells, with Born charges found by perturbation theory with PBEsol+U, on the crystal as relaxed in that, with a U of 6.2 eV on Ni.", "By direction, the solution came to 0.58 W/(m K) along a, 0.37 along b and 0.98 along c, and its principal values are 0.26, 0.37 and 0.98. The lowest lies along the normal to b and c. The lowest isn't settled, since much of it is tunnelling between modes, which this method overestimates across weakly bound layers or chains. The middle principal value, 0.37, may be too high, since 50% of it is tunnelling between modes, which this method overestimates across weakly bound chains or molecules.", "The heat capacity is 1.64 MJ/(m³ K). In displacements as large as classical thermal motion's, the cubic forces are 27% of the harmonic ones. The strongest bonds set that figure, which says little of a loosely held atom. Over all the modes, most of which carry little heat, the phonons' widths are on average 7.8% of their frequencies, and would be 4.6% without four-phonon scattering. Four-phonon collisions make 27% of the scattering of those that carry the heat.", "Half of the heat is carried by phonons below 32 cm⁻¹, and nine tenths below 143, in a spectrum that reaches 575 and whose widest gap runs from 258 to 342. Half is carried by free paths of over 4.5 nm, in modes that hold 1.0% of the heat capacity. Half is carried by phonons that are faster than 1.9 km/s, and half by those that live longer than 2.2 ps. These medians follow whichever modes still carry the heat, so more scattering can raise them.", "By frequency, in steps of 50 cm⁻¹ from zero, the shares of the heat are 67, 19, 4, 2, 1, 0, 0, 0, 0 and 4%, with 2% above 500. By branch, counted from the lowest at each wavevector, the first 6 carry 19, 20, 27, 3, 10 and 2%, and the other 60 together 19%.", "These are the 8 modes with the largest shares of the heat on this mesh of 270 wavevectors, each with its number of equivalent wavevectors, its frequency, speed and lifetime, and their joint share: branch 3 at q = (0, 0, 1/5), ×2, 28 cm⁻¹, 3.9 km/s, 6.0 ps, 3.5%; branch 3 at q = (0, 1/9, 1/5), ×4, 31 cm⁻¹, 3.7 km/s, 4.0 ps, 3.3%; branch 3 at q = (1/3, 1/9, −1/5), ×4, 32 cm⁻¹, 3.9 km/s, 3.8 ps, 3.2%; branch 3 at q = (1/3, 0, −1/5), ×2, 29 cm⁻¹, 4.2 km/s, 5.1 ps, 3.2%; branch 3 at q = (0, 1/9, 0), ×2, 12 cm⁻¹, 2.4 km/s, 17 ps, 2.1%; branch 2 at q = (1/3, 0, −1/5), ×2, 14 cm⁻¹, 2.2 km/s, 10 ps, 1.6%; branch 1 at q = (1/3, 1/9, −1/5), ×4, 13 cm⁻¹, 1.8 km/s, 9.0 ps, 1.6%; branch 2 at q = (0, 1/9, 0), ×2, 11 cm⁻¹, 2.1 km/s, 16 ps, 1.6%. The modes nearest Γ also stand for the longer waves that the mesh misses, so their shares, and those of the lowest frequencies, depend on the mesh. The four-phonon rates are sampled at random, so the lifetime and share of a mode that is scattered mostly that way can be far off.", "It would be 28% higher without four-phonon scattering, the same with one isotope of each element, and the same by relaxation times, which treat every collision as resisting the flow. Tunnelling between modes gives 40% of it, or 0.22 W/(m K), which is left out of the shares of the heat above. Our own correction for the longest sound waves, which phono3py's mesh samples poorly, gives 8% of the conductivity. In grains of 100 nm, whose walls scatter every phonon, it is 0.51 W/(m K), or 94% as much. That includes 0.22 W/(m K) of tunnelling, which was calculated again with the walls' scattering added to the modes' widths. Of the heat in those grains, tunnelling aside, half is carried below 36 cm⁻¹ and nine tenths below 155, and the lowest three branches carry 63%. Tunnelling isn't calculated again for the mean values without four-phonon scattering and with one isotope of each element, but is held at 0.22 W/(m K).", "By the fitted force constants, the lowest optical mode at Γ is 57 cm⁻¹, with 78% of its kinetic energy on Cl (27% on Cl3 and 25% on Cl4) and 20% on Ni; and the lowest mode of the waves that double the cell, at the zone-boundary point q = (1, 0, 0), is 23 cm⁻¹, moving the atoms mostly along b, with 71% of its kinetic energy on Cl (19% on Cl3 and 18% on Cl4), 15% on Ni and 14% on Al. Under 40 cm⁻¹ the fit can be off by tens of cm⁻¹, and can hide a weak instability. A mode can be low because its atoms are heavy, so these shares needn't show which atom is held most loosely.", "At 600 K its phonons are strongly damped. Heat then also shifts their frequencies, which is left out, and can change the value by a third or more.", "A separate calculation of its harmonic spectrum, by frozen waves, found no imaginary mode at its own wavevectors.", "The remaining notes are on the crystal's structure and ground state.", "Learned potentials relaxed some other structures of this formula and put them higher, and DFT didn't calculate them, so one may still be lower.", "The magnetic order is undecided, since the lowest states are too close to rank with confidence."]}, "run_times": {"this_property": ["Drawing of randomly displaced supercells: 2 s on 4 vCPUs (AMD EPYC).", "r²SCAN+U+rVV10 single point, 74 runs (spin-polarised): from 13 s (66 atoms, 2 k-points) to 64 s (110 atoms, 4 k-points) on 16 vCPUs, summing to 34 min.", "PBEsol+U single point (22 atoms, 18 k-points, spin-polarised): 25 s on 4 vCPUs (AMD EPYC).", "PBEsol+U relaxation, 3 runs (22 atoms, spin-polarised): from 12 s (18 k-points, 2 steps) to 34 s (18 k-points, 9 steps) on 16 vCPUs (AMD EPYC), summing to 77 s.", "PBEsol+U single point with band energies, 2 runs (22 atoms, 72 k-points, spin-polarised): 39 s (bands at 33 k-points) and 43 s (bands at 47 k-points) on 16 vCPUs (AMD EPYC).", "PBEsol+U DFPT permittivity and Born charges with their ground state (22 atoms, 24 k-points, further k-points of its own for the field's response, spin-polarised): 86 s on 16 vCPUs (AMD EPYC).", "phono3py and FourPhonon, phonon Boltzmann transport with three-phonon scattering and randomly sampled four-phonon processes, after a fit of force constants to given forces (22 atoms, 270 three-phonon q-points): 5.6 min on 16 vCPUs (AMD EPYC).", "Together these used 12 vCPU-hours."]}}